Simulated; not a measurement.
{"material": "amorphous SiO₂/largely crystalline HfO₂ with an oxide layer of 75% Ga and 25% Nd", "family": "dipole layers between amorphous silica and largely crystalline hafnia", "design": {"dopant": "Ga", "codopant": "Nd", "share": 25}, "added_cations_1e14_per_cm2": {"Ga": 5.44, "Nd": 1.81}, "method": "Learned potentials made this structure. NEP89 quenched the two films, and PET-MAD relaxed them, and then, with every mass set to 25 u, melted the middle of the stack at 5000 K, held it at 3200 K for 4.5 ps, cooled it to 1400 K in 9 ps and then to 100 K, and relaxed it. r²SCAN in our DFT code at 500 eV (PAW, Γ point, dipole correction) then relaxed it for up to 12 steps, towards 0.12 eV/Å. Atoms tagged 0 stayed where the potentials put them, and those tagged 2 moved as one body. The undoped stacks' and crystalline oxides' values were calculated beforehand in our DFT code, with the same PAW files. A threshold shift is the vacuum step of a blank, which is the same stack with a layer of HfO₂, less this stack's. The learned potential is poor for open 4f shells, so it melted La in place of Nd, and only the DFT relaxation tells the two apart. There Nd is trivalent, with its 4f electrons held in the core, so their levels are left out of the gap.", "check_against_measurements": "This method missed its check: for six elements, differences between mean shifts were 0.32 V off, where 0.25 was allowed and predicting no change gives 0.44. That supports a large change's direction, and not its size. The other quantities are unchecked. No measured shift was compared for Ga. No measured shift was compared for Nd.", "limits": "There is no silicon channel, gate metal or fixed charge, and the layer was put at the interface by hand. The potentials have no explicit long-range electrostatics. PET-MAD's energies favour large dipoles more than r²SCAN's do, so it probably exaggerates differences between layers. The slab's free faces can set its gap. The melt's height is fixed by an assumed volume for each oxide, which the added thickness mostly repeats.", "note": "This is one small glass. Its step scatters from glass to glass by 0.6 to 1.2 V, depending on the layer, so only the mean of many is a prediction. A state's shares are as our DFT code divides it among the atoms, and another division would give other shares.", "caution": "Some of these results are doubtful; see the notes after them.", "zero_of_the_shifts": "The blank only adds HfO₂ to HfO₂, which should shift nothing, yet its vacuum step lies 0.26 ± 0.05 V from that of the stack with no layer, for an unknown cause. So the zero of these shifts is unsure by about that much, and those from the blank were mostly more negative than the measured ones. This layer's mean shift is negative from the blank and positive from the stack with no layer, so the calculation doesn't show which way it moves a threshold.", "threshold_shift_of_all_cells_V": {"mean": -0.177, "standard_error": 0.075, "cells": 128, "mean_from_the_stack_with_no_layer": 0.088}, "r2SCAN": {"vacuum_step_hafnia_less_silica_eV": -1.222, "slab_gap_eV": 4.27, "highest_filled_state_shares": {"Si": 0.0, "O": 0.95, "Hf": 0.04, "Ga": 0.0, "Nd": 0.0}, "lowest_empty_state_shares": {"Si": 0.02, "O": 0.56, "Hf": 0.11, "Ga": 0.27, "Nd": 0.05}, "threshold_shift_V": -0.251, "largest_force_left_eV_per_angstrom": 0.078, "dopants": {"Ga": {"effective_coordination_number": 4.16, "oxygen_bond_angstrom": 1.885, "share_of_its_oxygens_on_Si": 0.21, "share_of_its_oxygens_on_Hf": 0.84}, "Nd": {"effective_coordination_number": 5.5, "oxygen_bond_angstrom": 2.4, "share_of_its_oxygens_on_Si": 0.64, "share_of_its_oxygens_on_Hf": 0.45}}, "Si_O_Si_bridges": 43, "oxygens_on_one_Si": 10, "O_O_bonds": 0}, "structure_from_the_learned_potentials": {"cell_angstrom": [10.5, 10.5, 29.0], "elements": "Si Si O O O O O Si O O Si O O O Si O O O Si O O Si Si O O O O Si O O O O Si O Si O Si O Si O O O O O Si O Si Si Si O O Si Si O O O O O O Si O O O O O Si O Si Si O Si O O O O Hf O Hf Hf Hf O O O O O O Hf Hf Hf O O O Hf Hf Hf O O O O O Hf O O O O Hf Hf O O Hf O Hf O O O Hf Hf O O O Hf Hf O O Hf O Hf Hf O Hf O Hf O O O O O O O O O O O O Ga Ga O O Nd Ga O O O Ga O Ga Ga O Nd O O O O O", "tags": "00011101010000001100100100011011000111101101111110000000010110110001011022212212211211211212211211212222111122221212121212111122212211111111222211111111111111111111", "positions_angstrom": [[7.484, 8.54, 6.424], [7.099, 0.85, 6.413], [1.597, 6.34, 6.082], [6.174, 0.254, 12.88], [5.729, 4.703, 12.531], [8.564, 0.456, 11.596], [4.735, 9.194, 9.091], [2.444, 0.244, 11.229], [6.748, 2.186, 5.546], [0.907, 0.72, 11.007], [2.865, 2.581, 6.549], [6.34, 3.605, 7.657], [8.898, 7.745, 6.471], [1.711, 3.65, 6.112], [1.023, 4.974, 6.723], [5.766, 0.5, 7.312], [5.04, 7.191, 13.629], [1.433, 5.624, 15.999], [5.43, 6.338, 6.188], [4.28, 2.982, 5.909], [6.93, 2.549, 11.739], [6.027, 9.98, 8.563], [9.657, 0.68, 8.243], [8.181, 4.845, 12.081], [5.428, 6.012, 7.803], [2.886, 7.628, 8.039], [1.308, 4.886, 8.325], [4.752, 5.592, 13.43], [1.979, 6.278, 10.386], [9.919, 5.189, 6.532], [6.734, 0.109, 9.855], [10.16, 5.279, 10.526], [6.574, 5.019, 8.44], [10.076, 2.051, 9.037], [5.82, 3.424, 6.116], [1.528, 3.13, 10.299], [7.452, 1.208, 12.519], [4.761, 9.25, 16.032], [3.393, 5.664, 10.978], [6.456, 7.503, 5.758], [3.411, 1.414, 10.55], [9.87, 2.899, 11.606], [7.07, 8.876, 7.972], [3.317, 5.404, 12.648], [6.844, 4.148, 11.53], [6.582, 4.636, 10.003], [9.737, 4.508, 11.887], [2.203, 0.088, 14.365], [8.146, 9.9, 10.442], [3.097, 2.569, 8.148], [2.08, 8.963, 5.953], [1.762, 10.338, 6.783], [2.645, 7.499, 6.434], [8.332, 1.097, 7.433], [2.472, 10.2, 8.227], [7.482, 9.965, 5.612], [10.321, 6.966, 8.482], [2.729, 9.255, 10.532], [4.007, 6.961, 5.745], [0.698, 5.894, 9.458], [2.785, 10.441, 12.799], [2.395, 1.121, 6.028], [9.308, 9.996, 9.301], [3.766, 4.21, 10.24], [0.201, 0.15, 7.112], [9.241, 6.435, 7.361], [7.943, 5.784, 8.052], [0.278, 2.145, 10.513], [3.154, 8.936, 8.961], [9.809, 2.93, 15.817], [3.019, 2.84, 9.764], [5.884, 4.93, 5.46], [5.618, 4.285, 21.524], [5.62, 7.785, 21.517], [8.146, 0.792, 21.718], [0.482, 7.891, 19.356], [8.143, 7.79, 21.715], [4.362, 0.785, 23.101], [5.534, 0.775, 19.299], [9.611, 4.288, 23.113], [2.892, 7.782, 21.708], [7.645, 8.502, 11.013], [6.962, 2.618, 16.202], [0.371, 0.798, 21.519], [0.758, 0.777, 14.243], [1.541, 6.158, 19.916], [4.363, 4.283, 23.106], [10.182, 5.038, 15.234], [8.044, 6.043, 18.049], [5.651, 2.537, 23.481], [8.516, 5.564, 16.15], [0.367, 4.285, 21.53], [9.612, 7.788, 23.102], [5.294, 7.61, 19.355], [5.451, 4.228, 19.454], [3.212, 2.531, 23.535], [1.614, 9.569, 19.944], [4.198, 1.005, 17.743], [0.403, 9.54, 23.464], [5.146, 5.193, 15.014], [1.78, 9.536, 21.996], [0.369, 7.784, 21.519], [2.896, 0.788, 21.71], [3.213, 9.533, 23.522], [6.777, 6.007, 19.895], [0.4, 0.651, 19.408], [0.329, 4.561, 19.441], [6.645, 2.472, 19.802], [8.462, 6.043, 23.534], [9.615, 0.789, 23.104], [5.622, 0.795, 21.522], [1.776, 2.535, 22.009], [9.647, 6.311, 19.298], [5.651, 9.536, 23.468], [6.522, 4.622, 17.801], [7.028, 6.038, 22.006], [2.812, 2.465, 18.205], [8.143, 4.288, 21.727], [4.203, 5.889, 19.04], [3.213, 6.038, 23.532], [3.112, 9.803, 17.134], [7.03, 9.54, 22.005], [1.26, 2.528, 19.81], [8.785, 8.009, 17.507], [8.266, 9.893, 18.139], [4.1, 2.646, 19.676], [4.36, 7.783, 23.096], [1.775, 6.032, 22.009], [8.464, 9.539, 23.533], [5.457, 7.465, 15.712], [0.402, 6.04, 23.48], [7.027, 2.539, 22.011], [4.067, 3.816, 17.129], [10.272, 7.332, 15.068], [1.661, 0.779, 17.814], [9.649, 9.508, 19.549], [4.216, 9.184, 18.824], [9.006, 10.247, 16.049], [9.137, 4.094, 18.39], [1.443, 8.31, 17.616], [8.464, 2.538, 23.54], [5.651, 6.037, 23.473], [0.403, 2.535, 23.483], [2.892, 4.284, 21.724], [1.485, 7.512, 15.894], [8.873, 8.358, 15.624], [2.116, 9.144, 15.198], [6.653, 0.423, 17.667], [6.052, 0.525, 15.318], [8.565, 2.752, 17.265], [6.783, 9.527, 19.785], [7.141, 8.388, 15.057], [6.273, 7.286, 17.611], [3.056, 5.469, 17.365], [3.514, 7.018, 16.49], [5.741, 3.964, 16.277], [9.681, 1.209, 14.977], [1.791, 4.275, 18.094], [5.491, 8.616, 11.726], [9.228, 1.262, 18.301], [4.509, 6.793, 10.779], [10.432, 4.862, 13.292], [8.151, 1.467, 13.962], [3.29, 0.794, 15.334]]}, "structure_after_r2SCAN": {"cell_angstrom": [10.5, 10.5, 29.0], "elements": "Si Si O O O O O Si O O Si O O O Si O O O Si O O Si Si O O O O Si O O O O Si O Si O Si O Si O O O O O Si O Si Si Si O O Si Si O O O O O O Si O O O O O Si O Si Si O Si O O O O Hf O Hf Hf Hf O O O O O O Hf Hf Hf O O O Hf Hf Hf O O O O O Hf O O O O Hf Hf O O Hf O Hf O O O Hf Hf O O O Hf Hf O O Hf O Hf Hf O Hf O Hf O O O O O O O O O O O O Ga Ga O O Nd Ga O O O Ga O Ga Ga O Nd O O O O O", "tags": "00011101010000001100100100011011000111101101111110000000010110110001011022212212211211211212211211212222111122221212121212111122212211111111222211111111111111111111", "positions_angstrom": [[7.484, 8.54, 6.424], [7.099, 0.85, 6.413], [1.597, 6.34, 6.082], [6.016, 0.293, 12.686], [5.648, 4.692, 12.513], [8.511, 0.463, 11.589], [4.735, 9.194, 9.091], [2.425, 0.3, 11.155], [6.748, 2.186, 5.546], [0.883, 0.723, 10.91], [2.865, 2.581, 6.549], [6.34, 3.605, 7.657], [8.898, 7.745, 6.471], [1.711, 3.65, 6.112], [1.023, 4.974, 6.723], [5.766, 0.5, 7.312], [5.018, 7.312, 13.39], [1.116, 5.898, 15.827], [5.43, 6.338, 6.188], [4.28, 2.982, 5.909], [6.822, 2.556, 11.538], [6.027, 9.98, 8.563], [9.657, 0.68, 8.243], [8.114, 4.808, 12.086], [5.428, 6.012, 7.803], [2.886, 7.628, 8.039], [1.308, 4.886, 8.325], [4.675, 5.712, 13.282], [1.894, 6.324, 10.37], [9.919, 5.189, 6.532], [6.738, 0.083, 9.856], [10.059, 5.238, 10.427], [6.574, 5.019, 8.44], [10.076, 2.051, 9.037], [5.82, 3.424, 6.116], [1.514, 3.165, 10.309], [7.307, 1.24, 12.373], [4.452, 9.503, 15.769], [3.342, 5.736, 10.879], [6.456, 7.503, 5.758], [3.405, 1.462, 10.506], [9.842, 2.905, 11.595], [7.07, 8.876, 7.972], [3.247, 5.495, 12.533], [6.767, 4.164, 11.496], [6.537, 4.713, 10.0], [9.672, 4.517, 11.819], [1.981, 0.382, 14.2], [8.166, 9.881, 10.436], [3.097, 2.569, 8.148], [2.08, 8.963, 5.953], [1.762, 10.338, 6.783], [2.645, 7.499, 6.434], [8.332, 1.097, 7.433], [2.472, 10.2, 8.227], [7.482, 9.965, 5.612], [10.321, 6.966, 8.482], [2.746, 9.294, 10.526], [4.007, 6.961, 5.745], [0.652, 5.883, 9.44], [2.693, 10.602, 12.733], [2.395, 1.121, 6.028], [9.317, 9.989, 9.293], [3.731, 4.275, 10.168], [0.201, 0.15, 7.112], [9.241, 6.435, 7.361], [7.943, 5.784, 8.052], [0.267, 2.172, 10.503], [3.154, 8.936, 8.961], [9.529, 3.191, 15.576], [2.999, 2.887, 9.744], [5.884, 4.93, 5.46], [5.316, 4.581, 21.232], [5.318, 8.081, 21.225], [7.843, 1.087, 21.426], [0.184, 8.165, 19.069], [7.84, 8.086, 21.423], [4.059, 1.081, 22.809], [5.287, 1.052, 19.02], [9.309, 4.583, 22.821], [2.589, 8.078, 21.416], [7.676, 8.478, 10.99], [6.674, 2.808, 15.956], [0.068, 1.094, 21.228], [0.56, 1.099, 13.986], [1.253, 6.445, 19.63], [4.06, 4.579, 22.815], [9.912, 5.286, 15.034], [7.775, 6.305, 17.768], [5.349, 2.833, 23.189], [8.201, 5.852, 15.848], [0.065, 4.581, 21.238], [9.309, 8.084, 22.81], [5.021, 7.879, 19.09], [5.132, 4.503, 19.172], [2.91, 2.827, 23.244], [1.32, 9.86, 19.651], [3.907, 1.261, 17.558], [0.101, 9.836, 23.172], [4.931, 5.424, 14.881], [1.477, 9.832, 21.705], [0.067, 8.08, 21.227], [2.593, 1.084, 21.419], [2.91, 9.829, 23.23], [6.49, 6.296, 19.611], [0.098, 0.935, 19.123], [0.06, 4.842, 19.156], [6.363, 2.759, 19.498], [8.159, 6.339, 23.243], [9.312, 1.085, 22.813], [5.32, 1.091, 21.23], [1.473, 2.831, 21.718], [9.368, 6.571, 19.016], [5.349, 9.832, 23.177], [6.282, 4.858, 17.558], [6.725, 6.334, 21.714], [2.528, 2.734, 17.96], [7.841, 4.584, 21.435], [3.922, 6.185, 18.742], [2.911, 6.334, 23.241], [2.819, 10.084, 16.914], [6.728, 9.836, 21.713], [0.96, 2.809, 19.529], [8.534, 8.252, 17.238], [7.995, 10.137, 17.852], [3.79, 2.956, 19.447], [4.058, 8.078, 22.804], [1.473, 6.328, 21.717], [8.162, 9.834, 23.241], [5.206, 7.749, 15.486], [0.1, 6.336, 23.189], [6.725, 2.835, 21.72], [3.816, 4.076, 16.931], [10.011, 7.591, 14.789], [1.356, 1.063, 17.535], [9.361, 9.782, 19.27], [3.93, 9.414, 18.548], [8.872, 10.482, 15.854], [8.889, 4.37, 18.069], [1.187, 8.553, 17.359], [8.161, 2.834, 23.248], [5.349, 6.332, 23.181], [0.101, 2.831, 23.192], [2.59, 4.58, 21.432], [1.216, 7.782, 15.63], [8.632, 8.635, 15.358], [1.813, 9.459, 15.028], [6.364, 0.627, 17.366], [5.791, 0.72, 15.077], [8.262, 3.0, 17.009], [6.504, 9.811, 19.517], [6.864, 8.809, 14.887], [6.012, 7.556, 17.345], [2.779, 5.742, 17.085], [3.243, 7.252, 16.139], [5.489, 4.163, 16.074], [9.483, 1.448, 14.778], [1.533, 4.546, 17.841], [5.511, 8.66, 11.574], [8.91, 1.533, 18.052], [4.448, 6.855, 10.646], [10.407, 5.0, 13.155], [7.895, 1.608, 13.833], [3.052, 1.106, 15.17]]}, "notes_on_the_results": {"known_limit": "Where our DFT code holds a lanthanide's 4f shell in the core, it uses pslibrary's PAW files with an added f projector. That projector was set by agreement with VASP, so a repeat in VASP isn't wholly independent. "}, "run_times": ["melt and quench of 2 cells with the learned potential PET-MAD, 64 runs (164 atoms): 2,640 to 5,559 s each on 4 vCPUs (AMD EPYC, Intel Xeon).", "r²SCAN relaxation in our DFT code, 128 runs (164 atoms): 117 to 1,167 s each on 16 vCPUs (AMD EPYC, Intel Xeon).", "HSE06 single point in our DFT code, 4 runs (164 atoms): 481 to 775 s each on 16 vCPUs (AMD EPYC, Intel Xeon)."]}